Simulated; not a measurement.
{"formula": "Sr2MnSn2O8", "space_group": "C2/m", "property": "refractive index and optical absorption", "method": {"name": "r²SCAN+U by independent particles, moved to HSE06's gap, without excitons, local fields, phonons or spin–orbit coupling", "program": "dft", "known_error": "We have no test on magnets, and in our tests on 54 other crystals with direct gaps over 1.2 eV, it missed the refractive index measured below the gap by 3% on average."}, "notes": ["In a magnet one shift for all transitions is crude, and those within an ion's own shell, which colour many such crystals, are missing.", "The onsets share the error of HSE06's gap. In our tests on 44 magnetic insulators of 3d metals, HSE06 missed the measured gap, mostly an edge of absorption, by 0.7 eV on average, and was usually too wide.", "The remaining notes are on the crystal's structure and ground state.", "In our tests on oxides, the gap in r²SCAN with a U missed measured ones by 0.5 eV on average, and was about as often too wide as too narrow.", "r²SCAN+U can choose the wrong magnetic order, or give one to a crystal that really has none."], "values": {"refractive_index_at_long_wavelengths": 1.94, "electronic_permittivity": 3.78, "refractive_index_at_589_nm": 1.99, "refractive_index_at_589_nm_by_polarisation": {"nearly perpendicular to the bc plane": 1.93, "along b": 2.02, "at 6° from c": 2.03}, "birefringence_at_long_wavelengths": 0.085, "birefringence_at_589_nm": 0.103, "abbe_number": 25, "onset_of_direct_absorption_at_1_per_μm_eV": 4.41, "onset_above_band_gap_eV": 0.25, "onset_of_direct_absorption_at_10_per_μm_eV": 4.64, "direct_absorption_at_589_nm_per_μm": 0, "efficiency_of_an_ideal_solar_cell_0.5_μm_thick_by_direct_absorption_percent": 0.0}, "structure": {"cell": {"a": 11.774, "b": 6.432, "c": 5.103, "beta": 109.74}, "sites": [["Sr", "4i", 0.2796, 0, 0.8483], ["Mn", "2a", 0, 0, 0], ["Sn", "4h", 0, 0.2589, 0.5], ["O", "4i", 0.094, 0, 0.3918], ["O", "4i", 0.3873, 0, 0.5127], ["O", "8j", 0.0976, 0.2068, 0.9085]], "relaxed_in": "r²SCAN+U (U = 1.7 eV on Mn)", "starting_structure": "a calculated one from the Open Quantum Materials Database"}, "ground_state": {"method": "r²SCAN+U", "program": "dft", "energy_above_hull_meV_per_atom": 26, "magnetic_order": "antiferromagnetic"}, "notes_on_the_results": {"notes": ["Every transition is moved up by 1.24 eV, which makes the least direct gap 4.24 eV, as in HSE06. The band gap in HSE06 is 4.16 eV, and without phonons nothing is absorbed between the two.", "The transition across r²SCAN+U's least direct gap is forbidden or nearly so: its Kane energy 2|p|²/m is under 0.01 eV. The first transition at that point whose mean Kane energy is 1 eV or more lies 1.61 eV higher.", "Some polarisation reaches 1 per μm at 4.31 eV, and at 4.47 eV all of them do, a spread of 0.16 eV. The first polarisation lies at 30° from b and the last at 14° from a, 85° apart. In between, the strongest absorption falls back to 1.0 per μm, at 4.38 eV.", "Up to 11 eV, the mean ε₂, smoothed, has peaks of 3.3 at 4.9 eV, 3.8 at 6.6 eV and 2.9 at 9.0 eV."]}, "run_times": {"this_property": ["HSE06 single point with band energies (26 atoms, 3×3×3 k-mesh, bands at 8 k-points, spin-polarised): 56 s on 16 vCPUs (AMD EPYC).", "r²SCAN+U single point with independent-particle optics, 2 runs (26 atoms, 112 k-points, spin-polarised): 63 s (1 k-point for the optics, 71 empty bands) and 39 min (108 empty bands) on 16 vCPUs (AMD EPYC).", "Together these used 11 vCPU-hours."]}}